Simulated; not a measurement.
{"formula": "ScZrRhZn", "space_group": "P4mm", "property": "orbital make-up of the electronic states", "method": {"name": "r²SCAN, with Löwdin's projections of the states", "program": "our DFT code", "known_error": "In our tests on 61 crystals, our DFT code and VASP agreed within 0.05 eV on a centre and 1 point on a share nine times in ten, but another choice of orbitals often changes a share by 10 to 60% of itself, and typically moves a centre by 0.1 eV, or by 0.3 for an early metal's d and 0.7 for a metal's p."}, "notes": ["Our DFT code projects the states on free atoms' orbitals, made orthogonal by Löwdin's method, and our own script averages over energy, so counts and shares are approximate.", "A shell's centre is the mean energy of the middle 80% of its filled states, over all its element's atoms, and its marks are the means around their 10% and 90% points. Its count includes its share of the bonds, so a formally empty shell has one too.", "In our tests against measurement (in arXiv:1505.05245 and arXiv:2007.11150), r²SCAN put the d states of Zn and Cd 1.6 to 3.2 eV too high.", "Energies are from the Fermi level, and states are counted down to −12 eV, or −17 for Sc 3d, Zr 4d and Zn 3d. A shell may have gaps between its marks, so its centre is a mean and needn't be a level. Weight in a distant band can pull a mark far out, and the centre too.", "Densities of states are of both spins, and are converged to about 5%, except beside narrow peaks and in dips. Those at the Fermi level are averaged over about 0.1 eV, so beside a steep edge they take in its tail.", "The rest of the states lies in shells that aren't named, such as most elements' outer s, or in no orbital, as between the atoms. Most metals' empty p shells aren't projected on, so their neighbours' counts and shares take in part of that weight.", "The d shell of Sc is wide enough to take in part of the neighbours' states, so its weight in the filled states and at the Fermi level can be too high."], "structure": {"cell": {"a": 3.259, "c": 6.684}, "sites": [["Sc", "1a", 0, 0, 0], ["Zr", "1a", 0, 0, 0.487], ["Rh", "1b", 0.5, 0.5, 0.2423], ["Zn", "1b", 0.5, 0.5, 0.7458]], "relaxed_in": "r²SCAN", "starting_structure": "a calculated one from the Alexandria database"}, "values": {"filled_shells": {"Sc 3d": {"electrons_per_atom": 1.9, "centre_eV": -2.09, "lower_mark_eV": -4.4, "upper_mark_eV": -0.3}, "Zr 4d": {"electrons_per_atom": 3.2, "centre_eV": -2.14, "lower_mark_eV": -4.6, "upper_mark_eV": -0.2}, "Rh 4d": {"electrons_per_atom": 8.4, "centre_eV": -3.01, "lower_mark_eV": -4.0, "upper_mark_eV": -1.7}, "Zn 3d": {"electrons_per_atom": 9.9, "centre_eV": -7.23, "lower_mark_eV": -7.4, "upper_mark_eV": -7.1}}, "states_at_the_fermi_level_per_eV_per_atom": 0.64, "mean_states_per_eV_per_atom_in_ranges_from_the_fermi_level": {"−1.5 to 0 eV": 0.64, "−0.3 to 0 eV": 0.8, "0 to 0.3 eV": 0.58, "0 to 1.5 eV": 0.84}, "shares_at_the_fermi_level_percent": {"Zr 4d": 37, "Rh 4d": 24, "Sc 3d": 20, "Zn 3d": 1, "the rest": 19}, "states_at_the_fermi_level_per_eV_per_atom_of_its_element": {"Sc 3d": 0.5, "Zr 4d": 0.95, "Rh 4d": 0.61, "Zn 3d": 0.016}}, "ground_state": {"method": "r²SCAN", "program": "our DFT code", "energy_above_hull_meV_per_atom": 60, "magnetic_order": "none"}, "notes_on_the_results": {"notes": ["Within 1.5 eV of the Fermi level the density of states, per eV and atom and averaged over about 0.1 eV, is highest (1.26) at +1.15 eV. Within 1.5 eV of the Fermi level it is lowest (0.20) at the lower end of that range."]}, "run_times": {"this_property": ["Our DFT code, r²SCAN single point with density of states (4 atoms, 726 k-points, 4,000-point k-mesh for the density of states): 33 s on 4 vCPUs (AMD EPYC)."]}}